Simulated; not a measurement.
{"formula": "Ca2VO4Cl", "space_group": "Pbcm", "property": "doping limits", "method": {"name": "r²SCAN supercells of the charged native defects, at one k-point, corrected for their size, and set against HSE06's band edges", "program": "VASP 6.6.1, with our DFT code for the band edges and the permittivity, and pydefect 0.10.1 for the correction", "known_error": "Where two crystals' limits differed by 0.75 eV or more, the one with the lower value had reached the higher measured carrier density in 26 of 26 p-type pairs, mostly against three oxides, and 36 of 47 n-type ones, and in wide gaps the limits can be too hopeful by 0.7 eV or more."}, "notes": ["The limits are from vacancies of Ca, V, O and Cl; the vacancy of a whole VO₄ ion; interstitial Ca, V, O and Cl; the antisites O on Ca, O on V, Cl on O, Cl on Ca, Cl on V, Ca on O, Ca on Cl, V on O, V on Cl, V on Ca, O on Cl and Ca on V. Net charges are in brackets, with any spin. With its electrons paired, each is taken at its usual charges, or, if it has none, at growing charges of both signs, up to one that is too great for it, and beyond 4 only as far as its ions' full charges lead. Unpaired electrons are tried where one of those states has a level for them. A listed state needn't be the defect's stable one anywhere in the gap, and at a high charge may include carriers that the host traps beside it. No molecular ion was calculated as an interstitial. The supercell has 64 atoms, and its images lie 9.5 Å apart. There, at one mean-value k-point, away from Γ, VASP relaxed 192 defect structures with PBEsol, and then, with r²SCAN, each defect's best at each charge that it held. A relaxation stops, often at its first step in the second functional, once it is predicted to gain under 4 meV more in the first or 8 meV in the second, and that gain is counted. One that runs out of steps may have up to 50 meV left. The size correction (after Kumagai and Oba) uses a static permittivity of 8.7 to 11.1 by axis.", "A limit is the Fermi level at which the first of these native defects costs nothing, and says nothing of whether a dopant dissolves or is shallow. The growth may be as rich in Cl as the element is at 0 K, and isn't limited by the hot gas.", "Aligned by the mean electrostatic potential, HSE06's valence-band top lies 0.56 eV below r²SCAN's, and its conduction-band bottom 0.55 eV above r²SCAN's, whose gap is 3.82 eV with the supercell's settings. HSE06 can make a gap this wide too narrow, and both limits too hopeful. In our tests the limits were up to 0.7 eV too hopeful in main-group oxides and nitrides, and the gaps fell shortest in salts, while those of titanates and a tantalate were about right. The chemical potentials are bounded by the crystal's competing phases, calculated in our DFT code with r²SCAN at 0 K, and by O₂ at 1000 K and 1 bar, with free energies from CODATA and the NIST-JANAF tables. Any lower form of its own formula is ignored.", "The remaining notes are on the crystal's structure and ground state.", "In our tests on thirteen oxides of pentavalent V, the gap in r²SCAN was from 13% narrower than the measured one to 30% wider, and more often wider."], "caution": "Some of these results are doubtful; see the notes after them.", "structure": {"cell": {"a": 6.291, "b": 7.13, "c": 11.036}, "sites": [["Ca", "4c", 0.1207, 0.25, 0], ["Ca", "4d", 0.3603, 0.528, 0.25], ["V", "4c", 0.6258, 0.25, 0], ["O", "8e", 0.2107, 0.5651, 0.0286], ["O", "8e", 0.464, 0.231, 0.624], ["Cl", "4d", 0.0146, 0.808, 0.25]], "relaxed_in": "r²SCAN", "starting_structure": "a measured one from the Crystallography Open Database"}, "values": {"host_band_gap_eV": 4.93, "p_type_limit_above_valence_band_eV": 0.86, "n_type_limit_below_conduction_band_eV": -0.36, "growth_for_these_limits": "the best for each doping", "are_only_lower_bounds": true}, "ground_state": {"method": "r²SCAN", "program": "our DFT code", "energy_above_hull_meV_per_atom": 0, "magnetic_order": "none"}, "notes_on_the_results": {"notes": ["p-type limit: 0.86 eV, counted from the valence-band top into the gap. With the Fermi level there, the Cl vacancy (+) costs nothing. This is in the growth that favours p-type doping most, with chemical potentials, counted from the elements at 0 K, of −6.76 eV for Ca, −6.00 eV for V, −1.10 eV for O and −0.73 eV for Cl, in equilibrium with O₂ gas at 1000 K and 1 bar, solid CaCl₂ from the Materials Project and solid CaV₂O₆ from the Materials Project.", "In that growth, with the Fermi level at the valence-band top, the formation energies, in the order in which the donors would pin it, are −0.86 eV for the Cl vacancy (+), −1.55 eV for interstitial Ca (2+), −1.35 eV for the O vacancy (2+), −2.00 eV for the VO₄ vacancy (3+), −1.88 eV for Ca on O (4+), −1.34 eV for V on Ca (3+), −1.33 eV for Ca on Cl (3+), −0.82 eV for V on Ca (2+, spin 1/2), −1.50 eV for interstitial V (4+, spin 1/2), −0.32 eV for Cl on O (+), −1.29 eV for interstitial V (5+), −0.77 eV for V on Cl (4+, spin 1), −0.26 eV for V on O (5+, spin 1), −0.07 eV for V on O (6+, spin 1/2), 0.38 eV for Ca on O (3+, spin 1/2), 1.37 eV for V on O (7+), 1.03 eV for V on O (4+, spin 3/2), 0.99 eV for V on Cl (3+, spin 3/2), 0.46 eV for interstitial Cl (+), 2.44 eV for V on O (3+, spin 1), 3.69 eV for Cl on V (4+), 2.23 eV for Cl on V (2+), 3.63 eV for Cl on V (3+, spin 1/2), 2.71 eV for Ca on O (2+), 1.38 eV for the O vacancy (+, spin 1/2), 4.08 eV for V on Cl (2+, spin 2), 2.08 eV for interstitial Ca (+, spin 1/2), 7.02 eV for O on V (3+), 4.71 eV for V on O (2+, spin 3/2), 5.51 eV for O on Ca (2+), 2.93 eV for Cl on Ca (+), 6.66 eV for O on V (2+, spin 1/2), 5.07 eV for O on Ca (+, spin 1/2), 6.90 eV for O on V (+) and 7.92 eV for V on O (+, spin 2). Where a defect costs more at a greater charge, by these energies it never takes that charge with the Fermi level in the gap. For a lower form of V on O (7+), V on Cl (6+) and V on Cl (5+) there is only a rough estimate from PBEsol, by which each would pin the Fermi level later. Around the Cl vacancy (+), its 4 nearest Ca (at first 2.83 to 2.95 Å away) move about 0.15 Å outwards, and its 8 nearest O (at first 3.24 to 3.43 Å away) move about 0.05 Å inwards.", "n-type limit: −0.36 eV, counted from the conduction-band bottom into the gap, and so inside the band. Only with the Fermi level there would the Ca vacancy (2−) and interstitial O (2−) cost nothing. In a gap this wide, the error in that edge leaves it open whether n-type doping is hindered. This is in the growth that favours n-type doping most, with chemical potentials, counted from the elements at 0 K, of −2.44 eV for Ca, −0.83 eV for V, −4.00 eV for O and −2.93 eV for Cl, in equilibrium with solid CaO from the Materials Project, solid Ca₄OCl₆ from the Materials Project and solid CaV₂O₄ from the Materials Project.", "In that growth, with the Fermi level at the conduction-band bottom, the formation energies, in the order in which the acceptors would pin it, are 0.72 eV for the Ca vacancy (2−), 0.72 eV for interstitial O (2−), 2.75 eV for O on Ca (4−), 2.31 eV for Cl on Ca (3−), 0.92 eV for O on Cl (−), 1.01 eV for interstitial Cl (−), 3.04 eV for Ca on V (3−), 2.30 eV for V on Cl (2−, spin 1), 6.22 eV for the V vacancy (5−), 4.36 eV for O on Ca (3−, spin 1/2), 6.79 eV for the V vacancy (4−, spin 1/2), 10.08 eV for O on V (5−), 8.80 eV for Cl on V (4−), 4.92 eV for Cl on Ca (2−, spin 1/2), 5.11 eV for Ca on V (2−, spin 1/2), 10.73 eV for O on V (4−, spin 1/2), 2.86 eV for interstitial O (−, spin 1/2), 5.82 eV for O on Ca (2−), 9.61 eV for Cl on V (3−, spin 1/2), 11.40 eV for O on V (3−), 4.42 eV for V on O (−), 10.69 eV for Cl on V (2−), 12.28 eV for O on V (2−, spin 1/2), 7.03 eV for Cl on Ca (−), 8.94 eV for O on Ca (−, spin 1/2), 12.22 eV for Cl on V (−, spin 1/2) and 14.53 eV for O on V (−). Around the Ca vacancy (2−), its 6 nearest O (at first 2.40 to 2.63 Å away) move about 0.15 Å outwards, and its nearest Cl (at first 2.83 Å away) moves about 0.15 Å outwards.", "The O vacancy (3+), O on Ca (4+), O on Ca (3+), Cl on Ca (3+), Cl on Ca (2+), Cl on V (5+) and the Ca vacancy (−) are left out, since each doesn't hold that charge here, and takes electrons from the valence band or from distant atoms. Ca on Cl (+), V on Cl (+), the Cl vacancy (−), interstitial Cl (2−), O on Cl (2−), O on V (7−), O on V (6−), Cl on V (6−), Cl on V (5−), Ca on O (2−), Ca on O (−), Ca on Cl (−), V on O (3−), V on O (2−) and V on Cl (−) are left out, since each doesn't hold that charge here, and gives electrons to the conduction band or to distant atoms. Whether a defect holds a charge was tested only in PBEsol or r²SCAN, so a state that is left out might be held with the Fermi level between r²SCAN's band edge and HSE06's. The n-type limit lies beyond r²SCAN's own band edge, so such a state could pin the Fermi level sooner. One of the runs for V on Cl (6+) gave no usable energy, so a cheaper form may have been missed.", "A self-trapped electron in the perfect crystal, which isn't counted here, costs nothing with the Fermi level 1.01 eV below the conduction-band bottom, so by this method it pins the Fermi level there first."]}, "run_times": {"this_property": ["Our DFT code, r²SCAN single point (32 atoms, 24 k-points): 44 s on 4 vCPUs (Intel Xeon).", "Our DFT code, HSE06 single point with band energies (32 atoms, 12 k-points, bands at 1 k-point): 3.4 min on 16 vCPUs (Intel Xeon).", "Our DFT code, r²SCAN single point with band energies (32 atoms, 54 k-points, bands at 4 k-points): 11 s on 16 vCPUs (Intel Xeon).", "Our DFT code, r²SCAN DFPT Γ-point phonons, permittivity and Born charges with their ground state (32 atoms, 24 k-points, further k-points of its own for the field's response): 2.1 min on 16 vCPUs (Intel Xeon).", "pydefect, finite-size charge corrections, 265 runs: 2 to 4 s each on 4 vCPUs, summing to 10 min.", "Its runs, timed or not, include those on the perfect crystal, and any on an element, but not those behind its hull of competing phases."]}}